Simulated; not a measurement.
{"material": "NbRh on ZnS(110)", "family": "metallic compounds on III–V and II–VI semiconductors", "design": {"semiconductor": "ZnS", "face": "(110)", "contact": "NbRh"}, "name": "NbRh on ZnS(110)", "semiconductor": "ZnS", "semiconductor_face": "(110)", "contact": "NbRh", "contact_structure": "relaxed from COD 2310202", "contact_space_group": "P4/mmm", "spin": "none, so any magnetic order is left out", "terminating_element": null, "segregated_element": null, "method": "Periodic cells of alternating semiconductor and contact, each with two interfaces and its own orientation of the contact, which takes the strain. The learned potential PET-MAD chose each cell's endings and arrangement. Our DFT code then relaxed all but the semiconductor's middle in r²SCAN (PAW, 480 eV). A barrier joins r²SCAN's Fermi level to the bulk's HSE06 band edges through the electrostatic potential in that middle, with spin–orbit coupling in the valence edge. It and the interface energy are means of the cell's two interfaces. The interface energy is against the bulk semiconductor and the strained contact, whose strain energy is the learned potential's, at the chemical potentials given, which are in the middle of any range that is left free, and against the pure element for any added atoms. That with no reservoir has each cell at the potentials that favour it least, of those that the two crystals allow. A relaxation has settled once its forces are under 0.12 eV/Å and the next step promises under 0.03 eV, or once they are under 0.35 eV/Å and two steps have gained under 0.03 eV.", "check_against_measurements": {"summary": "This method failed its comparison with measurements on such contacts. Against 47 published barriers of cleanly laid contacts on III–V crystals, nearly all pure metals and two on an antimony-covered face, it was 0.30 eV off (root mean square), and 0.19 eV too low on average. The difference between two contacts on one crystal was 0.22 eV off, which is worse than the 0.17 eV of predicting none, though the difference between two semiconductors under one metal did beat that. These compounds, the ordered alloys and interface energies are unchecked. So these values are this method's, and aren't known to be a real contact's.", "properties": {}}, "notes": ["every interface is clean and at 0 K; the search lets the outer 3 to 4 Å of each crystal mix, which for a reactive metal can take up most or all of the contact, as that may be only 11 Å thick", "the search is short and can miss the lowest arrangement, and the barriers have no image lowering or band bending", "the k-mesh is shifted to leave out the zone's centre, so states at a band's very edge aren't sampled; a negative barrier means that the Fermi level lies in the band, and its size is rough", "VASP supplied the band edges' small steps from the k-mesh to the true extrema, and the spin–orbit shift", "the comparison with measurements above has no II–VI crystal; in a separate one, electron barriers on ZnS, ZnTe and CdTe were nearly 0.4 eV too low"], "caution": "Some of these results are doubtful; see the notes after them.", "electron_barrier_eV": 1.23, "hole_barrier_eV": 2.13, "hse06_band_gap_eV": 3.36, "interface_energy_J_per_m2": 0.79, "interface_energy_with_no_reservoir_J_per_m2": 1.81, "values_are": "means over the cells", "cells_without_a_result": 0, "barrier_standard_error_eV": 0.21, "barrier_standard_error_is": "from these cells' scatter", "chemical_potentials_against_the_elements_eV": {"Zn": -0.98, "S": -0.98, "Nb": -0.45, "Rh": -0.45}, "cells": [{"contact_face": "(110)", "contact_strains_percent": [3.4, -4.0], "area_angstrom2": 61.6, "formula": "Nb28Rh28S40Zn33", "electron_barrier_eV": 1.51, "hole_barrier_eV": 1.85, "interface_energy_J_per_m2": 0.84, "rough_electron_barriers_at_the_semiconductors_upper_and_lower_faces_from_the_field_in_its_middle_eV": [1.63, 1.38], "k_mesh": [6, 2, 1], "largest_force_eV_per_angstrom": 0.102, "relaxation_settled": true, "thickest_mixed_layer_angstrom": 0.2, "contact_atoms": 56, "contact_atoms_over_3.6_angstrom_from_the_semiconductors": 37, "structure_from_the_learned_potential": {"lattice_angstrom": [[0.0, 5.388, 0.0], [-11.43, 0.0, 0.0], [-0.746, -0.22, 38.036]], "species": ["Rh", "Nb", "Nb", "Rh", "Rh", "Nb", "Rh", "Nb", "Rh", "Rh", "Rh", "Nb", "Rh", "Nb", "Nb", "Nb", "S", "S", "S", "S", "S", "S", "Zn", "Zn", "Zn", "Zn", "Zn", "Zn", "S", "S", "S", "S", "S", "S", "Zn", "Zn", "Zn", "S", "S", "S", "Zn", "Zn", "Zn", "S", "S", "S", "Zn", "Zn", "Zn", "S", "S", "S", "Zn", "Zn", "Zn", "S", "S", "S", "Zn", "Zn", "Zn", "S", "S", "S", "Zn", "Zn", "Zn", "S", "S", "S", "Zn", "Zn", "Zn", "S", "S", "S", "Zn", "Zn", "Zn", "Zn", "Zn", "S", "Zn", "S", "S", "S", "S", "S", "Nb", "Nb", "S", "Nb", "Nb", "Rh", "Rh", "Rh", "Rh", "Nb", "Nb", "Rh", "Nb", "Nb", "Rh", "Rh", "Rh", "Nb", "Nb", "Nb", "Nb", "Rh", "Rh", "Rh", "Rh", "Nb", "Nb", "Nb", "Nb", "Rh", "Rh", "Rh", "Rh", "Nb", "Nb", "Nb", "Nb", "Rh", "Rh", "Rh", "Rh"], "cartesian_positions_angstrom": [[-1.156, 4.22, -14.937], [-1.57, 1.455, -14.843], [-9.74, 4.175, -14.722], [-9.966, 1.55, -14.656], [-6.622, 4.469, -14.662], [-3.993, 3.746, -14.653], [-4.343, 1.101, -14.552], [-7.173, 1.751, -14.554], [-8.444, 0.213, -12.815], [-0.483, 2.769, -12.825], [-2.613, 4.89, -12.813], [-11.307, 5.47, -12.838], [-5.586, 2.694, -12.73], [-5.498, 5.51, -12.328], [-9.283, 2.575, -12.156], [-2.75, 1.973, -12.098], [-7.394, 4.049, -11.41], [-3.919, 3.975, -11.129], [-11.013, 3.944, -10.99], [-5.702, 1.304, -9.696], [-1.938, 1.408, -9.647], [-9.44, 1.454, -9.652], [-7.613, 5.427, -9.426], [-11.389, 0.199, -9.367], [-3.801, 5.46, -9.264], [-5.727, 2.656, -7.716], [-9.53, 2.723, -7.681], [-1.89, 2.736, -7.671], [-7.609, 4.026, -7.608], [-11.428, 4.097, -7.582], [-3.823, 3.999, -7.527], [-1.903, 1.37, -5.756], [-9.52, 1.37, -5.756], [-5.72, 1.359, -5.757], [-11.426, 0.03, -5.669], [-7.618, 0.004, -5.704], [-3.812, 0.025, -5.671], [-11.43, 4.041, -3.81], [-7.62, 4.041, -3.81], [-3.81, 4.041, -3.81], [-9.525, 2.694, -3.81], [-5.715, 2.694, -3.81], [-1.905, 2.694, -3.81], [-9.525, 1.347, -1.905], [-5.715, 1.347, -1.905], [-1.905, 1.347, -1.905], [-7.62, 0.0, -1.905], [-3.81, 0.0, -1.905], [-11.43, 0.0, -1.905], [-7.62, 4.041, 0.0], [-3.81, 4.041, 0.0], [-11.43, 4.041, 0.0], [-5.715, 2.694, 0.0], [-1.905, 2.694, 0.0], [-9.525, 2.694, 0.0], [-5.715, 1.347, 1.905], [-1.905, 1.347, 1.905], [-9.525, 1.347, 1.905], [-3.81, 0.0, 1.905], [-11.43, 0.0, 1.905], [-7.62, 0.0, 1.905], [-3.81, 4.041, 3.81], [-11.43, 4.041, 3.81], [-7.62, 4.041, 3.81], [-1.905, 2.694, 3.81], [-9.525, 2.694, 3.81], [-5.715, 2.694, 3.81], [-1.892, 1.327, 5.665], [-9.509, 1.383, 5.785], [-5.745, 1.36, 5.757], [-11.396, 0.011, 5.7], [-7.638, -0.013, 5.739], [-3.828, 0.033, 5.67], [-3.822, 3.991, 7.502], [-11.405, 4.037, 7.59], [-7.632, 4.069, 7.708], [-1.877, 2.676, 7.561], [-5.74, 2.708, 7.688], [-9.526, 2.674, 7.778], [-3.822, 5.504, 9.188], [-0.076, 5.467, 9.406], [-1.958, 1.379, 9.428], [-7.625, 5.469, 9.567], [-5.699, 1.436, 9.683], [-9.554, 1.368, 9.781], [-0.034, 3.707, 11.122], [-4.529, 4.201, 11.144], [-7.941, 3.981, 11.518], [-4.49, 1.983, 12.108], [-9.691, 2.393, 12.325], [-2.328, 0.952, 12.405], [-6.112, 4.944, 12.934], [-0.273, 5.165, 13.023], [-3.11, 4.164, 12.967], [-6.904, 2.219, 13.028], [-8.979, 5.415, 13.123], [-0.779, 2.56, 13.151], [-2.474, 1.294, 14.86], [-4.678, 3.606, 14.919], [-5.217, 0.985, 14.971], [-10.302, 3.834, 15.02], [-8.01, 1.407, 15.13], [-10.691, 1.194, 15.05], [-7.477, 4.115, 15.121], [-1.691, 4.077, 15.197], [-6.258, 5.215, 17.198], [-3.46, 2.563, 17.112], [-0.554, 5.338, 17.137], [-9.224, 2.701, 17.229], [-6.321, 2.527, 17.108], [-3.489, 5.255, 17.036], [-0.58, 2.553, 17.121], [-9.13, 5.341, 17.142], [-4.798, 3.802, 19.161], [-2.075, 1.241, 19.193], [-10.546, 3.924, 19.246], [-7.806, 1.342, 19.193], [-4.954, 1.138, 19.169], [-1.977, 3.973, 19.148], [-10.599, 1.212, 19.21], [-7.652, 4.01, 19.237], [-3.469, 2.508, 21.14], [-0.564, 5.323, 21.228], [-9.172, 2.727, 21.272], [-6.293, 5.267, 21.22], [-3.562, 5.196, 21.238], [-0.583, 2.577, 21.227], [-9.088, 5.408, 21.336], [-6.316, 2.523, 21.335]]}, "structure_relaxed_in_r2scan": {"lattice_angstrom": [[0.0, 5.388, 0.0], [-11.43, 0.0, 0.0], [-0.708, -0.182, 38.042]], "species": ["Rh", "Nb", "Nb", "Rh", "Rh", "Nb", "Rh", "Nb", "Rh", "Rh", "Rh", "Nb", "Rh", "Nb", "Nb", "Nb", "S", "S", "S", "S", "S", "S", "Zn", "Zn", "Zn", "Zn", "Zn", "Zn", "S", "S", "S", "S", "S", "S", "Zn", "Zn", "Zn", "S", "S", "S", "Zn", "Zn", "Zn", "S", "S", "S", "Zn", "Zn", "Zn", "S", "S", "S", "Zn", "Zn", "Zn", "S", "S", "S", "Zn", "Zn", "Zn", "S", "S", "S", "Zn", "Zn", "Zn", "S", "S", "S", "Zn", "Zn", "Zn", "S", "S", "S", "Zn", "Zn", "Zn", "Zn", "Zn", "S", "Zn", "S", "S", "S", "S", "S", "Nb", "Nb", "S", "Nb", "Nb", "Rh", "Rh", "Rh", "Rh", "Nb", "Nb", "Rh", "Nb", "Nb", "Rh", "Rh", "Rh", "Nb", "Nb", "Nb", "Nb", "Rh", "Rh", "Rh", "Rh", "Nb", "Nb", "Nb", "Nb", "Rh", "Rh", "Rh", "Rh", "Nb", "Nb", "Nb", "Nb", "Rh", "Rh", "Rh", "Rh"], "cartesian_positions_angstrom": [[-1.174, 4.219, -14.966], [-1.61, 1.427, -14.845], [-9.765, 4.165, -14.712], [-9.95, 1.536, -14.757], [-6.674, 4.402, -14.732], [-3.974, 3.775, -14.699], [-4.342, 1.121, -14.685], [-7.194, 1.69, -14.626], [-8.456, 0.245, -12.858], [-0.462, 2.754, -12.9], [-2.647, 4.919, -12.837], [-11.285, 5.486, -12.851], [-5.551, 2.636, -12.831], [-5.557, 5.408, -12.475], [-9.247, 2.645, -12.255], [-2.791, 1.988, -12.122], [-7.429, 4.144, -11.349], [-3.953, 3.991, -11.165], [-11.016, 3.937, -11.043], [-5.693, 1.353, -9.633], [-1.942, 1.39, -9.676], [-9.445, 1.454, -9.644], [-7.603, 5.464, -9.373], [-11.374, 0.191, -9.385], [-3.832, 5.456, -9.27], [-5.727, 2.66, -7.692], [-9.523, 2.717, -7.686], [-1.89, 2.723, -7.691], [-7.61, 4.032, -7.574], [-11.43, 4.085, -7.595], [-3.813, 4.002, -7.524], [-1.898, 1.37, -5.757], [-9.526, 1.37, -5.744], [-5.716, 1.356, -5.731], [-11.426, 0.021, -5.682], [-7.622, 0.016, -5.693], [-3.806, 0.029, -5.673], [-11.43, 4.041, -3.81], [-7.62, 4.041, -3.81], [-3.81, 4.041, -3.81], [-9.525, 2.694, -3.81], [-5.715, 2.694, -3.81], [-1.905, 2.694, -3.81], [-9.525, 1.347, -1.905], [-5.715, 1.347, -1.905], [-1.905, 1.347, -1.905], [-7.62, 0.0, -1.905], [-3.81, 0.0, -1.905], [-11.43, 0.0, -1.905], [-7.62, 4.041, 0.0], [-3.81, 4.041, 0.0], [-11.43, 4.041, 0.0], [-5.715, 2.694, 0.0], [-1.905, 2.694, 0.0], [-9.525, 2.694, 0.0], [-5.715, 1.347, 1.905], [-1.905, 1.347, 1.905], [-9.525, 1.347, 1.905], [-3.81, 0.0, 1.905], [-11.43, 0.0, 1.905], [-7.62, 0.0, 1.905], [-3.81, 4.041, 3.81], [-11.43, 4.041, 3.81], [-7.62, 4.041, 3.81], [-1.905, 2.694, 3.81], [-9.525, 2.694, 3.81], [-5.715, 2.694, 3.81], [-1.896, 1.32, 5.659], [-9.51, 1.376, 5.785], [-5.748, 1.356, 5.757], [-11.396, 0.006, 5.705], [-7.64, -0.02, 5.744], [-3.833, 0.031, 5.675], [-3.83, 3.972, 7.495], [-11.406, 4.024, 7.585], [-7.634, 4.054, 7.705], [-1.881, 2.673, 7.555], [-5.745, 2.683, 7.712], [-9.527, 2.658, 7.796], [-3.832, 5.453, 9.211], [-0.062, 5.464, 9.404], [-1.964, 1.338, 9.39], [-7.649, 5.452, 9.574], [-5.7, 1.4, 9.699], [-9.562, 1.365, 9.796], [-0.037, 3.732, 11.156], [-4.567, 4.136, 11.148], [-7.938, 3.992, 11.533], [-4.431, 1.923, 12.115], [-9.704, 2.471, 12.395], [-2.261, 1.018, 12.362], [-6.14, 5.085, 12.863], [-0.265, 5.215, 13.051], [-3.177, 4.296, 12.952], [-6.926, 2.257, 13.056], [-8.988, 5.423, 13.126], [-0.799, 2.632, 13.165], [-2.435, 1.172, 14.832], [-4.703, 3.652, 14.851], [-5.137, 1.012, 14.948], [-10.337, 3.948, 15.058], [-7.968, 1.44, 15.132], [-10.587, 1.308, 15.029], [-7.448, 4.192, 15.131], [-1.763, 4.016, 15.216], [-6.222, 5.214, 17.184], [-3.464, 2.521, 17.066], [-0.543, 5.399, 17.068], [-9.231, 2.744, 17.212], [-6.326, 2.52, 17.126], [-3.51, 5.22, 17.032], [-0.574, 2.588, 17.119], [-9.119, 5.4, 17.135], [-4.762, 3.771, 19.137], [-2.059, 1.233, 19.139], [-10.563, 3.962, 19.178], [-7.824, 1.369, 19.192], [-4.923, 1.136, 19.147], [-1.984, 3.968, 19.107], [-10.582, 1.264, 19.188], [-7.666, 4.042, 19.206], [-3.454, 2.504, 21.106], [-0.532, 5.332, 21.217], [-9.22, 2.76, 21.231], [-6.248, 5.251, 21.186], [-3.53, 5.185, 21.18], [-0.604, 2.591, 21.188], [-9.09, 5.424, 21.291], [-6.312, 2.526, 21.28]]}}, {"contact_face": "(100)", "contact_strains_percent": [-1.1, -5.4], "area_angstrom2": 41.1, "formula": "Nb18Rh17S29Zn24", "electron_barrier_eV": 0.6, "hole_barrier_eV": 2.76, "interface_energy_J_per_m2": 0.64, "k_mesh": [4, 4, 1], "largest_force_eV_per_angstrom": 0.055, "relaxation_settled": true, "thickest_mixed_layer_angstrom": 0.8, "contact_atoms": 35, "contact_atoms_over_3.6_angstrom_from_the_semiconductors": 20, "structure_from_the_learned_potential": {"lattice_angstrom": [[3.81, 5.388, 0.0], [-3.81, 5.388, 0.0], [-1.907, -0.233, 37.951]], "species": ["Nb", "Nb", "Nb", "Nb", "Rh", "Rh", "Rh", "Rh", "Rh", "Nb", "Nb", "Nb", "S", "S", "S", "S", "Zn", "Zn", "S", "S", "Zn", "Zn", "Zn", "Zn", "S", "S", "S", "S", "Zn", "Zn", "S", "S", "Zn", "Zn", "S", "S", "Zn", "Zn", "S", "S", "Zn", "Zn", "S", "S", "Zn", "Zn", "S", "S", "Zn", "Zn", "S", "S", "Zn", "Zn", "S", "S", "Zn", "Zn", "Zn", "Zn", "S", "S", "S", "S", "Nb", "Nb", "Nb", "S", "Rh", "Rh", "Rh", "Rh", "Nb", "Nb", "Nb", "Nb", "Rh", "Rh", "Rh", "Rh", "Nb", "Nb", "Nb", "Nb", "Rh", "Rh", "Rh", "Rh"], "cartesian_positions_angstrom": [[-0.0, 10.64, -16.993], [0.001, 7.93, -17.01], [0.001, 5.233, -16.974], [0.003, 2.553, -16.843], [-1.985, 3.882, -15.522], [1.991, 3.882, -15.519], [1.823, 6.568, -15.448], [-1.826, 6.568, -15.448], [-0.001, 2.596, -14.25], [0.004, 10.624, -14.032], [0.002, 7.952, -13.991], [0.0, 5.078, -13.969], [-1.869, 6.529, -13.029], [1.878, 6.531, -13.03], [0.003, 9.42, -11.682], [0.005, 4.119, -11.489], [1.862, 2.782, -11.308], [-1.851, 2.783, -11.309], [-1.909, 6.739, -9.506], [1.913, 6.74, -9.507], [0.001, 10.795, -9.563], [0.002, 5.411, -9.53], [-1.913, 8.085, -7.585], [1.918, 8.085, -7.585], [0.002, 9.425, -7.682], [0.002, 4.055, -7.639], [-1.907, 6.728, -5.716], [1.908, 6.728, -5.717], [-3.809, 5.376, -5.719], [0.001, 5.387, -5.7], [0.0, 9.429, -3.81], [0.0, 4.041, -3.81], [1.905, 2.694, -3.81], [1.905, 8.082, -3.81], [-1.905, 6.735, -1.905], [1.905, 6.735, -1.905], [0.0, 0.0, -1.905], [0.0, 5.388, -1.905], [0.0, 9.429, 0.0], [0.0, 4.041, 0.0], [-1.905, 8.082, 0.0], [-1.905, 2.694, 0.0], [-1.905, 6.735, 1.905], [1.905, 6.735, 1.905], [-3.81, 5.388, 1.905], [0.0, 5.388, 1.905], [0.0, 9.429, 3.81], [0.0, 4.041, 3.81], [1.905, 2.694, 3.81], [-1.905, 2.694, 3.81], [-1.905, 6.755, 5.788], [1.906, 6.731, 5.722], [-3.806, 5.396, 5.683], [-0.002, 5.397, 5.683], [-0.02, 4.045, 7.595], [0.021, 9.431, 7.596], [1.906, 8.07, 7.617], [-1.906, 8.134, 7.676], [-0.025, 5.466, 9.411], [0.034, 10.85, 9.413], [1.91, 6.703, 9.519], [-1.903, 6.828, 9.817], [-0.182, 3.826, 11.089], [0.187, 9.208, 11.092], [1.913, 7.662, 11.903], [-1.902, 5.499, 12.154], [1.904, 2.958, 12.242], [1.91, 5.442, 12.648], [-0.034, 6.443, 13.591], [0.038, 1.056, 13.592], [0.433, 9.106, 13.601], [-0.423, 3.718, 13.608], [1.907, 4.921, 14.985], [-1.903, 7.779, 15.005], [1.904, 7.668, 15.217], [-1.905, 5.162, 15.292], [0.022, 9.058, 16.563], [-0.065, 0.972, 16.593], [-0.021, 3.67, 16.56], [0.066, 6.36, 16.592], [1.904, 4.986, 18.049], [1.905, 7.719, 18.13], [-1.906, 5.031, 18.125], [-1.905, 7.683, 17.977], [-0.013, 9.039, 19.509], [-0.021, 0.974, 19.55], [0.011, 3.651, 19.508], [0.019, 6.362, 19.55]]}, "structure_relaxed_in_r2scan": {"lattice_angstrom": [[3.81, 5.388, 0.0], [-3.81, 5.388, 0.0], [-1.906, -0.261, 37.954]], "species": ["Nb", "Nb", "Nb", "Nb", "Rh", "Rh", "Rh", "Rh", "Rh", "Nb", "Nb", "Nb", "S", "S", "S", "S", "Zn", "Zn", "S", "S", "Zn", "Zn", "Zn", "Zn", "S", "S", "S", "S", "Zn", "Zn", "S", "S", "Zn", "Zn", "S", "S", "Zn", "Zn", "S", "S", "Zn", "Zn", "S", "S", "Zn", "Zn", "S", "S", "Zn", "Zn", "S", "S", "Zn", "Zn", "S", "S", "Zn", "Zn", "Zn", "Zn", "S", "S", "S", "S", "Nb", "Nb", "Nb", "S", "Rh", "Rh", "Rh", "Rh", "Nb", "Nb", "Nb", "Nb", "Rh", "Rh", "Rh", "Rh", "Nb", "Nb", "Nb", "Nb", "Rh", "Rh", "Rh", "Rh"], "cartesian_positions_angstrom": [[0.0, 10.605, -16.986], [0.0, 7.929, -16.997], [0.0, 5.238, -16.974], [0.0, 2.509, -16.843], [-1.908, 3.876, -15.468], [1.909, 3.876, -15.468], [1.87, 6.582, -15.445], [-1.869, 6.582, -15.445], [0.0, 2.556, -14.235], [0.0, 10.551, -14.085], [0.0, 7.898, -14.025], [0.0, 5.071, -13.972], [-1.919, 6.542, -13.036], [1.92, 6.543, -13.036], [0.0, 9.402, -11.624], [0.0, 4.121, -11.459], [1.853, 2.772, -11.318], [-1.853, 2.772, -11.318], [-1.92, 6.731, -9.488], [1.92, 6.731, -9.488], [0.0, 10.757, -9.603], [0.0, 5.412, -9.536], [-1.918, 8.082, -7.594], [1.918, 8.082, -7.594], [0.0, 9.419, -7.667], [0.0, 4.054, -7.62], [-1.909, 6.729, -5.704], [1.909, 6.729, -5.704], [-3.81, 5.37, -5.739], [0.0, 5.388, -5.713], [0.0, 9.429, -3.81], [0.0, 4.041, -3.81], [1.905, 2.694, -3.81], [1.905, 8.082, -3.81], [-1.905, 6.735, -1.905], [1.905, 6.735, -1.905], [0.0, 0.0, -1.905], [0.0, 5.388, -1.905], [0.0, 9.429, 0.0], [0.0, 4.041, 0.0], [-1.905, 8.082, 0.0], [-1.905, 2.694, 0.0], [-1.905, 6.735, 1.905], [1.905, 6.735, 1.905], [-3.81, 5.388, 1.905], [0.0, 5.388, 1.905], [0.0, 9.429, 3.81], [0.0, 4.041, 3.81], [1.905, 2.694, 3.81], [-1.905, 2.694, 3.81], [-1.905, 6.749, 5.76], [1.905, 6.738, 5.711], [-3.809, 5.397, 5.698], [-0.001, 5.397, 5.698], [-0.003, 4.036, 7.584], [0.002, 9.424, 7.584], [1.905, 8.087, 7.624], [-1.905, 8.092, 7.702], [-0.013, 5.455, 9.423], [0.012, 10.843, 9.422], [1.905, 6.728, 9.505], [-1.905, 6.781, 9.727], [-0.126, 3.864, 11.132], [0.125, 9.252, 11.132], [1.904, 7.73, 11.91], [-1.905, 5.571, 12.157], [1.905, 3.047, 12.383], [1.905, 5.534, 12.715], [-0.048, 6.512, 13.584], [0.048, 1.124, 13.584], [0.428, 9.196, 13.618], [-0.429, 3.808, 13.619], [1.905, 5.007, 15.083], [-1.905, 7.829, 15.04], [1.904, 7.77, 15.183], [-1.906, 5.203, 15.386], [0.008, 9.094, 16.587], [-0.092, 1.011, 16.62], [-0.008, 3.706, 16.587], [0.091, 6.399, 16.62], [1.904, 4.949, 18.102], [1.904, 7.715, 18.129], [-1.905, 5.042, 18.176], [-1.905, 7.69, 17.99], [0.011, 9.011, 19.538], [-0.035, 0.945, 19.59], [-0.012, 3.623, 19.538], [0.034, 6.333, 19.59]]}}, {"contact_face": "(001)", "contact_strains_percent": [5.7, -0.3], "area_angstrom2": 102.6, "formula": "Nb48Rh36S68Zn58", "electron_barrier_eV": 1.41, "hole_barrier_eV": 1.95, "interface_energy_J_per_m2": 0.8, "rough_electron_barriers_at_the_semiconductors_upper_and_lower_faces_from_the_field_in_its_middle_eV": [1.2, 1.63], "k_mesh": [4, 2, 1], "largest_force_eV_per_angstrom": 0.093, "relaxation_settled": true, "thickest_mixed_layer_angstrom": 0.0, "contact_atoms": 84, "contact_atoms_over_3.6_angstrom_from_the_semiconductors": 48, "structure_from_the_learned_potential": {"lattice_angstrom": [[-7.62, 5.388, 0.0], [-3.81, -10.776, 0.0], [2.9, -4.299, 37.458]], "species": ["Rh", "Rh", "Rh", "Rh", "Rh", "Rh", "Rh", "Rh", "Rh", "Rh", "Rh", "Rh", "Nb", "Nb", "Nb", "Nb", "Nb", "Nb", "Nb", "Nb", "Nb", "Nb", "Nb", "Nb", "S", "S", "S", "S", "S", "S", "S", "S", "S", "S", "S", "Zn", "Zn", "Zn", "Zn", "Zn", "Zn", "Zn", "Zn", "Zn", "Zn", "S", "S", "S", "S", "S", "S", "S", "S", "S", "S", "Zn", "Zn", "Zn", "Zn", "Zn", "S", "S", "S", "S", "S", "Zn", "Zn", "Zn", "Zn", "Zn", "S", "S", "S", "S", "S", "Zn", "Zn", "Zn", "Zn", "Zn", "S", "S", "S", "S", "S", "Zn", "Zn", "Zn", "Zn", "Zn", "S", "S", "S", "S", "S", "Zn", "Zn", "Zn", "Zn", "Zn", "S", "S", "S", "S", "S", "Zn", "Zn", "Zn", "Zn", "Zn", "S", "S", "S", "S", "S", "Zn", "Zn", "Zn", "Zn", "Zn", "S", "S", "S", "S", "Zn", "Zn", "S", "Zn", "Zn", "Zn", "Zn", "Zn", "Zn", "Zn", "S", "S", "S", "S", "Zn", "S", "Zn", "Zn", "Zn", "S", "S", "S", "S", "S", "S", "S", "Nb", "Nb", "Nb", "Nb", "Nb", "Nb", "Nb", "Nb", "Nb", "Nb", "Nb", "Nb", "Rh", "Rh", "Rh", "Rh", "Rh", "Rh", "Rh", "Rh", "Rh", "Rh", "Rh", "Rh", "Nb", "Nb", "Nb", "Nb", "Nb", "Nb", "Nb", "Nb", "Nb", "Nb", "Nb", "Nb", "Rh", "Rh", "Rh", "Rh", "Rh", "Rh", "Rh", "Rh", "Rh", "Rh", "Rh", "Rh", "Nb", "Nb", "Nb", "Nb", "Nb", "Nb", "Nb", "Nb", "Nb", "Nb", "Nb", "Nb"], "cartesian_positions_angstrom": [[-6.465, -7.66, -14.699], [-0.66, -0.452, -14.496], [-8.35, -3.999, -14.428], [-2.552, -5.875, -14.566], [-6.436, 1.297, -14.533], [-3.603, 0.527, -14.58], [-3.562, -8.583, -14.634], [-5.498, 3.99, -14.43], [-4.587, -2.218, -14.403], [-1.699, -3.15, -14.361], [-5.434, -4.866, -14.34], [-7.376, -1.377, -14.346], [-4.496, -6.866, -12.988], [-2.678, -1.163, -12.91], [-7.475, -5.84, -12.846], [-7.212, 3.022, -12.714], [-8.558, 0.246, -12.633], [-10.428, -4.994, -12.58], [-5.631, -0.302, -12.489], [-9.219, -2.454, -12.425], [-3.515, -3.954, -12.522], [-4.376, 2.263, -12.49], [-6.186, -3.054, -12.33], [-1.701, 1.375, -12.395], [-2.991, -6.092, -11.264], [-0.842, -0.861, -11.254], [-6.198, -7.191, -11.258], [-9.178, -6.622, -11.173], [-4.154, -1.88, -11.101], [-7.451, -1.337, -11.026], [-5.527, 1.23, -9.775], [-9.625, -3.771, -9.798], [-5.866, -4.09, -9.71], [-1.8, -3.825, -9.522], [-1.957, 1.255, -9.467], [-7.831, -5.297, -9.488], [-3.748, -0.174, -9.34], [-7.595, 0.208, -9.247], [-3.762, -5.094, -9.256], [-11.398, -5.203, -9.25], [-5.634, 2.622, -7.753], [-5.779, -2.764, -7.726], [-5.771, -8.039, -7.689], [-9.564, -2.583, -7.711], [-1.822, -2.63, -7.563], [-7.663, -6.694, -7.659], [-3.865, -6.677, -7.607], [-7.493, 4.03, -7.581], [-7.612, -1.332, -7.547], [-3.833, -1.47, -7.491], [-5.744, -4.041, -5.748], [-5.698, 1.363, -5.771], [-1.89, -4.041, -5.704], [-5.711, -9.408, -5.755], [-9.528, -3.98, -5.794], [-3.803, 0.01, -5.687], [-7.651, -5.378, -5.71], [0.028, 0.029, -5.688], [-3.824, -5.359, -5.678], [-7.601, 0.02, -5.66], [-3.81, -1.347, -3.81], [-7.62, -6.735, -3.81], [-7.62, 4.041, -3.81], [-3.81, -6.735, -3.81], [-7.62, -1.347, -3.81], [-5.715, -8.082, -3.81], [-5.715, -2.694, -3.81], [-9.525, -2.694, -3.81], [-1.905, -2.694, -3.81], [-5.715, 2.694, -3.81], [-5.715, -9.429, -1.905], [-5.715, -4.041, -1.905], [-9.525, -4.041, -1.905], [-1.905, -4.041, -1.905], [-5.715, 1.347, -1.905], [-3.81, -5.388, -1.905], [-3.81, 0.0, -1.905], [-7.62, 0.0, -1.905], [-3.81, -10.776, -1.905], [-7.62, -5.388, -1.905], [-3.81, -6.735, 0.0], [-3.81, -1.347, 0.0], [-7.62, -1.347, 0.0], [-7.62, 4.041, 0.0], [-7.62, -6.735, 0.0], [-1.905, -2.694, 0.0], [-5.715, -8.082, 0.0], [-5.715, 2.694, 0.0], [-9.525, -2.694, 0.0], [-5.715, -2.694, 0.0], [-1.905, -4.041, 1.905], [-5.715, -9.429, 1.905], [-5.715, 1.347, 1.905], [-9.525, -4.041, 1.905], [-5.715, -4.041, 1.905], [-3.81, -10.776, 1.905], [-3.81, -5.388, 1.905], [-7.62, -5.388, 1.905], [-7.62, 0.0, 1.905], [-3.81, 0.0, 1.905], [-7.62, 4.041, 3.81], [-3.81, -6.735, 3.81], [-7.62, -6.735, 3.81], [-7.62, -1.347, 3.81], [-3.81, -1.347, 3.81], [-9.525, -2.694, 3.81], [-1.905, -2.694, 3.81], [-5.715, -2.694, 3.81], [-5.715, 2.694, 3.81], [-5.715, -8.082, 3.81], [-9.544, -4.06, 5.714], [-1.921, -4.031, 5.726], [-5.717, -4.077, 5.655], [-5.695, 1.354, 5.745], [-5.7, -9.411, 5.727], [-7.621, 0.039, 5.658], [-0.008, -0.026, 5.73], [-3.788, 0.0, 5.734], [-7.634, -5.421, 5.748], [-3.81, -5.399, 5.726], [-7.647, -1.45, 7.465], [-7.601, 3.953, 7.627], [-3.776, -1.292, 7.706], [-7.632, -6.714, 7.732], [-5.648, -2.682, 7.488], [-5.704, -8.013, 7.589], [-3.825, -6.652, 7.724], [-9.633, -2.678, 7.582], [-1.924, -2.692, 7.634], [-5.667, 2.616, 7.73], [-7.542, 0.143, 9.006], [-7.54, -5.04, 9.396], [-3.798, 0.113, 9.612], [-7.651, 5.231, 9.512], [-9.645, -4.097, 9.445], [-1.836, 1.361, 9.445], [-5.684, -3.817, 9.412], [-1.836, -4.1, 9.53], [-3.915, -5.19, 9.591], [-5.761, 1.31, 9.666], [-5.34, -8.457, 11.553], [-10.272, -3.575, 11.585], [-8.42, 1.481, 11.665], [-7.348, 4.218, 11.83], [-5.805, -1.66, 11.951], [-4.414, -5.408, 12.049], [-4.238, 3.061, 12.001], [-7.562, -4.536, 12.081], [-9.142, -1.281, 12.106], [-2.82, -0.285, 12.116], [-6.307, 2.299, 13.456], [-6.419, -6.374, 13.496], [-9.241, -5.857, 13.48], [-5.66, -3.627, 13.546], [-3.665, -7.424, 13.548], [-4.407, -10.19, 13.522], [-1.496, -1.99, 13.579], [-7.257, -0.495, 13.627], [-2.539, -4.9, 13.675], [-4.45, -1.038, 13.836], [-8.524, -3.022, 13.877], [-3.394, 1.615, 13.816], [-7.288, 4.16, 15.354], [-3.495, -2.953, 15.34], [-4.512, -5.607, 15.39], [-8.236, 1.51, 15.373], [-5.425, 0.66, 15.613], [-7.36, -4.773, 15.462], [-8.318, -7.419, 15.441], [-5.412, -8.319, 15.545], [-9.292, -1.158, 15.61], [-10.268, -3.904, 15.573], [-6.42, -2.047, 15.743], [-2.442, -0.255, 15.582], [-6.432, 2.555, 17.425], [-3.552, 1.666, 17.37], [-4.405, -10.287, 17.385], [-7.436, -0.09, 17.358], [-4.336, -1.255, 17.312], [-1.513, -2.158, 17.356], [-8.323, -3.11, 17.366], [-5.366, -4.002, 17.336], [-2.624, -4.627, 17.341], [-9.226, -5.77, 17.427], [-6.476, -6.499, 17.391], [-3.648, -7.353, 17.323], [-7.334, 4.209, 19.474], [-8.273, -7.444, 19.46], [-5.414, -8.345, 19.143], [-8.322, 1.54, 19.39], [-5.42, 0.619, 19.078], [-2.559, -0.262, 19.126], [-9.275, -1.165, 19.066], [-6.4, -2.048, 18.962], [-3.536, -2.969, 19.275], [-10.209, -3.84, 19.138], [-7.324, -4.757, 19.321], [-4.479, -5.648, 19.285], [-6.34, 2.256, 21.103], [-3.418, 1.382, 21.06], [-4.497, -9.986, 21.106], [-7.334, -0.405, 21.049], [-4.613, -1.136, 21.039], [-1.806, -1.98, 21.074], [-8.312, -2.868, 21.082], [-5.469, -3.754, 21.1], [-2.61, -4.879, 21.135], [-9.26, -5.482, 21.11], [-6.235, -6.599, 21.136], [-3.458, -7.484, 21.114]]}, "structure_relaxed_in_r2scan": {"lattice_angstrom": [[-7.62, 5.388, 0.0], [-3.81, -10.776, 0.0], [2.778, -4.346, 37.537]], "species": ["Rh", "Rh", "Rh", "Rh", "Rh", "Rh", "Rh", "Rh", "Rh", "Rh", "Rh", "Rh", "Nb", "Nb", "Nb", "Nb", "Nb", "Nb", "Nb", "Nb", "Nb", "Nb", "Nb", "Nb", "S", "S", "S", "S", "S", "S", "S", "S", "S", "S", "S", "Zn", "Zn", "Zn", "Zn", "Zn", "Zn", "Zn", "Zn", "Zn", "Zn", "S", "S", "S", "S", "S", "S", "S", "S", "S", "S", "Zn", "Zn", "Zn", "Zn", "Zn", "S", "S", "S", "S", "S", "Zn", "Zn", "Zn", "Zn", "Zn", "S", "S", "S", "S", "S", "Zn", "Zn", "Zn", "Zn", "Zn", "S", "S", "S", "S", "S", "Zn", "Zn", "Zn", "Zn", "Zn", "S", "S", "S", "S", "S", "Zn", "Zn", "Zn", "Zn", "Zn", "S", "S", "S", "S", "S", "Zn", "Zn", "Zn", "Zn", "Zn", "S", "S", "S", "S", "S", "Zn", "Zn", "Zn", "Zn", "Zn", "S", "S", "S", "S", "Zn", "Zn", "S", "Zn", "Zn", "Zn", "Zn", "Zn", "Zn", "Zn", "S", "S", "S", "S", "Zn", "S", "Zn", "Zn", "Zn", "S", "S", "S", "S", "S", "S", "S", "Nb", "Nb", "Nb", "Nb", "Nb", "Nb", "Nb", "Nb", "Nb", "Nb", "Nb", "Nb", "Rh", "Rh", "Rh", "Rh", "Rh", "Rh", "Rh", "Rh", "Rh", "Rh", "Rh", "Rh", "Nb", "Nb", "Nb", "Nb", "Nb", "Nb", "Nb", "Nb", "Nb", "Nb", "Nb", "Nb", "Rh", "Rh", "Rh", "Rh", "Rh", "Rh", "Rh", "Rh", "Rh", "Rh", "Rh", "Rh", "Nb", "Nb", "Nb", "Nb", "Nb", "Nb", "Nb", "Nb", "Nb", "Nb", "Nb", "Nb"], "cartesian_positions_angstrom": [[-6.367, -7.624, -14.957], [-0.504, -0.413, -14.685], [-8.203, -3.967, -14.507], [-2.417, -5.799, -14.631], [-6.357, 1.379, -14.581], [-3.507, 0.506, -15.002], [-3.428, -8.496, -14.959], [-5.358, 4.072, -14.604], [-4.492, -2.173, -14.579], [-1.554, -3.076, -14.5], [-5.322, -4.858, -14.507], [-7.29, -1.304, -14.469], [-4.34, -6.905, -13.115], [-2.612, -1.062, -13.061], [-7.27, -5.898, -12.965], [-7.139, 3.258, -12.857], [-8.388, 0.412, -12.682], [-10.241, -4.84, -12.724], [-5.466, -0.359, -12.675], [-9.154, -2.254, -12.593], [-3.461, -3.944, -12.819], [-4.269, 2.244, -12.736], [-6.114, -3.034, -12.47], [-1.575, 1.395, -13.024], [-2.924, -5.938, -11.39], [-0.774, -0.521, -11.425], [-6.073, -7.513, -11.47], [-9.034, -6.614, -11.338], [-4.03, -1.916, -11.235], [-7.334, -1.269, -11.154], [-5.562, 1.266, -9.751], [-9.638, -3.791, -9.869], [-5.851, -4.122, -9.798], [-1.729, -3.847, -9.497], [-2.036, 1.285, -9.186], [-7.848, -5.28, -9.505], [-3.798, -0.118, -9.273], [-7.542, 0.162, -9.249], [-3.725, -5.087, -9.322], [-11.486, -5.13, -9.26], [-5.633, 2.628, -7.785], [-5.784, -2.834, -7.768], [-5.785, -7.994, -7.526], [-9.586, -2.604, -7.766], [-1.796, -2.635, -7.571], [-7.677, -6.652, -7.646], [-3.856, -6.655, -7.628], [-7.493, 4.055, -7.604], [-7.611, -1.392, -7.565], [-3.851, -1.531, -7.502], [-5.743, -4.057, -5.738], [-5.699, 1.36, -5.777], [-1.874, -4.044, -5.693], [-5.722, -9.432, -5.663], [-9.546, -3.964, -5.792], [-3.82, -0.012, -5.718], [-7.676, -5.356, -5.703], [0.025, 0.025, -5.705], [-3.805, -5.356, -5.691], [-7.594, -0.0, -5.692], [-3.81, -1.347, -3.81], [-7.62, -6.735, -3.81], [-7.62, 4.041, -3.81], [-3.81, -6.735, -3.81], [-7.62, -1.347, -3.81], [-5.715, -8.082, -3.81], [-5.715, -2.694, -3.81], [-9.525, -2.694, -3.81], [-1.905, -2.694, -3.81], [-5.715, 2.694, -3.81], [-5.715, -9.429, -1.905], [-5.715, -4.041, -1.905], [-9.525, -4.041, -1.905], [-1.905, -4.041, -1.905], [-5.715, 1.347, -1.905], [-3.81, -5.388, -1.905], [-3.81, 0.0, -1.905], [-7.62, 0.0, -1.905], [-3.81, -10.776, -1.905], [-7.62, -5.388, -1.905], [-3.81, -6.735, 0.0], [-3.81, -1.347, 0.0], [-7.62, -1.347, 0.0], [-7.62, 4.041, 0.0], [-7.62, -6.735, 0.0], [-1.905, -2.694, 0.0], [-5.715, -8.082, 0.0], [-5.715, 2.694, 0.0], [-9.525, -2.694, 0.0], [-5.715, -2.694, 0.0], [-1.905, -4.041, 1.905], [-5.715, -9.429, 1.905], [-5.715, 1.347, 1.905], [-9.525, -4.041, 1.905], [-5.715, -4.041, 1.905], [-3.81, -10.776, 1.905], [-3.81, -5.388, 1.905], [-7.62, -5.388, 1.905], [-7.62, 0.0, 1.905], [-3.81, 0.0, 1.905], [-7.62, 4.041, 3.81], [-3.81, -6.735, 3.81], [-7.62, -6.735, 3.81], [-7.62, -1.347, 3.81], [-3.81, -1.347, 3.81], [-9.525, -2.694, 3.81], [-1.905, -2.694, 3.81], [-5.715, -2.694, 3.81], [-5.715, 2.694, 3.81], [-5.715, -8.082, 3.81], [-9.543, -4.065, 5.708], [-1.921, -4.034, 5.709], [-5.721, -4.08, 5.651], [-5.699, 1.362, 5.744], [-5.702, -9.409, 5.728], [-7.619, 0.041, 5.656], [-0.007, -0.021, 5.729], [-3.794, 0.011, 5.725], [-7.637, -5.43, 5.764], [-3.813, -5.396, 5.717], [-7.653, -1.468, 7.443], [-7.597, 3.955, 7.617], [-3.772, -1.279, 7.687], [-7.634, -6.708, 7.753], [-5.636, -2.674, 7.478], [-5.718, -8.017, 7.601], [-3.835, -6.664, 7.694], [-9.641, -2.685, 7.579], [-1.926, -2.673, 7.601], [-5.664, 2.61, 7.754], [-7.564, 0.089, 9.012], [-7.532, -5.04, 9.454], [-3.801, 0.111, 9.62], [-7.656, 5.239, 9.504], [-9.644, -4.093, 9.433], [-1.847, 1.368, 9.467], [-5.673, -3.786, 9.409], [-1.844, -4.096, 9.459], [-3.922, -5.194, 9.539], [-5.787, 1.267, 9.656], [-5.355, -8.48, 11.569], [-10.266, -3.652, 11.6], [-8.475, 1.589, 11.547], [-7.363, 4.284, 11.838], [-6.091, -1.82, 12.1], [-4.434, -5.598, 11.91], [-4.29, 3.007, 11.951], [-7.556, -4.717, 11.99], [-9.16, -1.256, 11.99], [-2.944, -0.431, 12.074], [-6.314, 2.351, 13.478], [-6.441, -6.525, 13.447], [-9.201, -5.831, 13.483], [-5.498, -3.881, 13.495], [-3.541, -7.421, 13.489], [-4.551, -10.217, 13.518], [-1.579, -2.055, 13.547], [-7.314, -0.223, 13.626], [-2.574, -4.868, 13.531], [-4.594, -1.066, 13.826], [-8.088, -2.858, 13.606], [-3.58, 1.471, 13.731], [-7.328, 4.202, 15.335], [-3.51, -2.981, 15.3], [-4.5, -5.679, 15.292], [-8.309, 1.558, 15.387], [-5.464, 0.641, 15.772], [-7.322, -4.785, 15.344], [-8.346, -7.439, 15.4], [-5.418, -8.361, 15.357], [-9.276, -1.158, 15.415], [-10.168, -3.898, 15.231], [-6.475, -2.045, 15.674], [-2.482, -0.28, 15.529], [-6.479, 2.641, 17.368], [-3.477, 1.718, 17.285], [-4.322, -10.153, 17.26], [-7.597, -0.114, 17.331], [-4.353, -1.308, 17.259], [-1.508, -2.165, 17.325], [-8.416, -3.119, 17.239], [-5.386, -4.047, 17.226], [-2.68, -4.739, 17.27], [-9.238, -5.688, 17.309], [-6.411, -6.521, 17.264], [-3.582, -7.448, 17.226], [-7.35, 4.219, 19.424], [-8.24, -7.431, 19.316], [-5.406, -8.32, 19.105], [-8.376, 1.535, 19.394], [-5.441, 0.609, 18.87], [-2.549, -0.243, 18.981], [-9.297, -1.171, 19.116], [-6.445, -2.076, 18.87], [-3.592, -2.989, 19.137], [-10.205, -3.833, 19.14], [-7.32, -4.752, 19.187], [-4.512, -5.662, 19.187], [-6.279, 2.237, 20.918], [-3.394, 1.382, 20.95], [-4.534, -9.948, 21.033], [-7.265, -0.476, 20.941], [-4.598, -1.146, 20.946], [-1.942, -1.948, 20.976], [-8.293, -2.896, 21.039], [-5.501, -3.749, 21.031], [-2.749, -4.859, 21.056], [-9.223, -5.458, 21.002], [-6.211, -6.562, 21.065], [-3.49, -7.48, 21.074]]}}, {"contact_face": "(100)", "contact_strains_percent": [-1.1, -5.4], "area_angstrom2": 61.6, "formula": "Nb30Rh29S43Zn36", "electron_barrier_eV": 1.4, "hole_barrier_eV": 1.96, "interface_energy_J_per_m2": 0.88, "rough_electron_barriers_at_the_semiconductors_upper_and_lower_faces_from_the_field_in_its_middle_eV": [1.92, 0.88], "k_mesh": [4, 4, 1], "largest_force_eV_per_angstrom": 0.079, "relaxation_settled": true, "thickest_mixed_layer_angstrom": 0.6, "contact_atoms": 59, "contact_atoms_over_3.6_angstrom_from_the_semiconductors": 37, "structure_from_the_learned_potential": {"lattice_angstrom": [[3.81, 5.388, 0.0], [-7.62, 5.388, 0.0], [-3.657, -0.651, 40.339]], "species": ["Nb", "Nb", "Nb", "Nb", "Nb", "Nb", "Rh", "Rh", "Rh", "Rh", "Rh", "Rh", "Nb", "Nb", "Nb", "S", "Nb", "Nb", "S", "S", "S", "S", "S", "Zn", "S", "Zn", "Zn", "Zn", "Zn", "S", "Zn", "S", "S", "S", "S", "S", "Zn", "Zn", "Zn", "S", "S", "S", "Zn", "Zn", "Zn", "S", "S", "S", "Zn", "Zn", "Zn", "S", "S", "S", "Zn", "Zn", "Zn", "S", "S", "S", "Zn", "Zn", "Zn", "S", "S", "S", "Zn", "Zn", "Zn", "S", "S", "S", "Zn", "Zn", "Zn", "S", "S", "S", "Zn", "Zn", "Zn", "Zn", "Zn", "Zn", "S", "S", "S", "S", "Zn", "Zn", "S", "S", "Nb", "S", "Zn", "S", "S", "Rh", "Rh", "Rh", "Rh", "Rh", "Nb", "Nb", "Nb", "Nb", "Nb", "Nb", "Rh", "Rh", "Rh", "Rh", "Rh", "Rh", "Nb", "Nb", "Nb", "Nb", "Nb", "Nb", "Rh", "Rh", "Rh", "Rh", "Rh", "Rh", "Nb", "Nb", "Nb", "Nb", "Nb", "Nb", "Rh", "Rh", "Rh", "Rh", "Rh", "Rh"], "cartesian_positions_angstrom": [[-1.419, 3.826, -15.509], [-2.561, 7.081, -15.646], [-5.213, 6.211, -15.626], [-3.931, 10.788, -15.579], [1.222, 4.57, -15.586], [-4.232, 3.396, -14.82], [1.703, 7.041, -14.316], [-4.276, 8.343, -14.272], [-0.72, 6.034, -14.144], [0.618, 2.312, -14.086], [-6.182, 4.905, -13.48], [-3.537, 5.729, -13.418], [2.009, 4.695, -12.871], [-1.529, 4.006, -12.708], [-2.195, 7.862, -12.464], [-0.926, 1.602, -12.351], [-5.322, 7.23, -12.173], [0.414, 6.832, -11.731], [-3.832, 3.956, -11.672], [-3.91, 9.228, -11.234], [0.297, 4.362, -11.138], [-1.828, 6.835, -9.836], [-5.72, 6.662, -9.668], [-3.732, 5.383, -9.675], [1.853, 6.819, -9.422], [-3.892, 10.782, -9.462], [0.0, 5.509, -9.109], [-1.887, 8.115, -7.774], [-5.694, 8.028, -7.708], [-3.808, 4.118, -7.71], [-1.956, 2.742, -7.542], [-3.818, 9.399, -7.607], [0.001, 3.982, -7.482], [-1.9, 6.777, -5.811], [-5.72, 6.734, -5.754], [-1.905, 1.342, -5.695], [-3.806, 5.401, -5.724], [-7.615, 5.372, -5.703], [-0.008, 5.422, -5.643], [-3.81, 4.041, -3.81], [-3.81, 9.429, -3.81], [0.0, 4.041, -3.81], [-1.905, 8.082, -3.81], [-5.715, 8.082, -3.81], [-1.905, 2.694, -3.81], [-1.905, 6.735, -1.905], [-5.715, 6.735, -1.905], [-1.905, 1.347, -1.905], [-3.81, 5.388, -1.905], [-3.81, 10.776, -1.905], [0.0, 5.388, -1.905], [-3.81, 4.041, 0.0], [-3.81, 9.429, 0.0], [0.0, 4.041, 0.0], [-1.905, 8.082, 0.0], [-5.715, 8.082, 0.0], [-1.905, 2.694, 0.0], [-1.905, 6.735, 1.905], [-5.715, 6.735, 1.905], [-1.905, 1.347, 1.905], [-3.81, 5.388, 1.905], [-7.62, 5.388, 1.905], [0.0, 5.388, 1.905], [-3.81, 4.041, 3.81], [-3.81, 9.429, 3.81], [0.0, 4.041, 3.81], [-1.905, 8.082, 3.81], [-5.715, 8.082, 3.81], [-1.905, 2.694, 3.81], [-1.91, 6.716, 5.686], [-5.72, 6.755, 5.729], [-1.898, 1.338, 5.709], [-3.832, 5.398, 5.703], [-7.606, 5.377, 5.744], [0.005, 5.38, 5.727], [-3.822, 4.024, 7.583], [0.008, 4.042, 7.646], [-3.815, 9.439, 7.674], [-1.925, 8.091, 7.558], [-1.899, 2.703, 7.598], [-5.709, 8.033, 7.712], [-3.944, 5.475, 9.402], [0.006, 5.419, 9.522], [-7.502, 5.476, 9.541], [-1.951, 6.687, 9.435], [1.939, 6.703, 9.497], [-5.705, 6.852, 9.668], [-3.842, 3.908, 11.195], [-2.075, 8.135, 11.179], [-1.844, 2.721, 11.29], [0.021, 4.127, 11.548], [-3.755, 9.672, 11.665], [1.908, 4.222, 13.216], [-1.893, 6.885, 13.19], [-3.942, 4.097, 13.442], [1.728, 6.694, 13.368], [-5.328, 7.049, 13.624], [-1.271, 4.668, 13.545], [-6.769, 5.079, 13.854], [-0.049, 2.374, 13.935], [-0.171, 6.892, 14.793], [-4.373, 8.643, 15.334], [-3.178, 6.139, 15.1], [-1.825, 8.918, 15.541], [2.524, 5.804, 15.616], [-2.493, 3.405, 15.75], [0.043, 4.416, 15.789], [-6.16, 6.806, 16.002], [-1.774, 6.005, 17.193], [-4.38, 5.138, 17.243], [-3.251, 10.028, 17.42], [-0.522, 2.346, 17.522], [0.778, 6.683, 17.477], [1.864, 3.724, 17.557], [-1.14, 8.294, 18.519], [2.658, 5.721, 19.143], [-3.753, 7.508, 18.283], [-2.488, 3.818, 18.733], [-0.069, 4.741, 19.068], [-6.141, 6.624, 18.982], [-4.351, 5.142, 20.189], [-0.599, 2.554, 20.458], [-3.039, 9.406, 20.201], [-1.957, 6.341, 20.2], [0.672, 7.052, 20.372], [1.953, 3.422, 20.383], [-1.111, 8.403, 21.748], [2.567, 5.576, 21.925], [-3.905, 7.372, 21.699], [-2.427, 4.001, 21.801], [-0.006, 4.871, 21.94], [-6.412, 6.362, 21.72], [-4.41, 5.249, 23.225], [-0.58, 2.484, 23.251], [-3.117, 9.428, 23.21], [-1.984, 6.354, 23.278], [0.649, 7.099, 23.346], [1.974, 3.235, 23.28]]}, "structure_relaxed_in_r2scan": {"lattice_angstrom": [[3.81, 5.388, 0.0], [-7.62, 5.388, 0.0], [-3.526, -0.345, 40.242]], "species": ["Nb", "Nb", "Nb", "Nb", "Nb", "Nb", "Rh", "Rh", "Rh", "Rh", "Rh", "Rh", "Nb", "Nb", "Nb", "S", "Nb", "Nb", "S", "S", "S", "S", "S", "Zn", "S", "Zn", "Zn", "Zn", "Zn", "S", "Zn", "S", "S", "S", "S", "S", "Zn", "Zn", "Zn", "S", "S", "S", "Zn", "Zn", "Zn", "S", "S", "S", "Zn", "Zn", "Zn", "S", "S", "S", "Zn", "Zn", "Zn", "S", "S", "S", "Zn", "Zn", "Zn", "S", "S", "S", "Zn", "Zn", "Zn", "S", "S", "S", "Zn", "Zn", "Zn", "S", "S", "S", "Zn", "Zn", "Zn", "Zn", "Zn", "Zn", "S", "S", "S", "S", "Zn", "Zn", "S", "S", "Nb", "S", "Zn", "S", "S", "Rh", "Rh", "Rh", "Rh", "Rh", "Nb", "Nb", "Nb", "Nb", "Nb", "Nb", "Rh", "Rh", "Rh", "Rh", "Rh", "Rh", "Nb", "Nb", "Nb", "Nb", "Nb", "Nb", "Rh", "Rh", "Rh", "Rh", "Rh", "Rh", "Nb", "Nb", "Nb", "Nb", "Nb", "Nb", "Rh", "Rh", "Rh", "Rh", "Rh", "Rh"], "cartesian_positions_angstrom": [[-1.486, 3.706, -15.41], [-2.577, 6.94, -15.692], [-5.252, 6.194, -15.548], [-3.891, 10.71, -15.532], [1.222, 4.47, -15.555], [-4.418, 3.396, -14.653], [1.656, 6.942, -14.299], [-4.208, 8.278, -14.199], [-0.758, 5.977, -14.208], [0.631, 2.332, -14.069], [-6.315, 4.972, -13.318], [-3.601, 5.706, -13.324], [2.052, 4.677, -12.821], [-1.531, 3.971, -12.687], [-2.166, 7.742, -12.415], [-0.902, 1.638, -12.347], [-5.385, 7.324, -12.108], [0.418, 6.853, -11.76], [-3.849, 3.957, -11.707], [-3.754, 9.377, -11.31], [0.323, 4.348, -11.127], [-1.829, 6.812, -9.799], [-5.675, 6.714, -9.622], [-3.733, 5.371, -9.695], [1.848, 6.794, -9.415], [-3.864, 10.827, -9.457], [-0.007, 5.485, -9.102], [-1.891, 8.105, -7.771], [-5.679, 8.055, -7.665], [-3.813, 4.106, -7.709], [-1.966, 2.725, -7.549], [-3.806, 9.423, -7.608], [-0.007, 3.967, -7.461], [-1.903, 6.775, -5.799], [-5.711, 6.732, -5.736], [-1.908, 1.34, -5.688], [-3.802, 5.394, -5.728], [-7.614, 5.382, -5.699], [-0.014, 5.424, -5.643], [-3.81, 4.041, -3.81], [-3.81, 9.429, -3.81], [0.0, 4.041, -3.81], [-1.905, 8.082, -3.81], [-5.715, 8.082, -3.81], [-1.905, 2.694, -3.81], [-1.905, 6.735, -1.905], [-5.715, 6.735, -1.905], [-1.905, 1.347, -1.905], [-3.81, 5.388, -1.905], [-3.81, 10.776, -1.905], [0.0, 5.388, -1.905], [-3.81, 4.041, 0.0], [-3.81, 9.429, 0.0], [0.0, 4.041, 0.0], [-1.905, 8.082, 0.0], [-5.715, 8.082, 0.0], [-1.905, 2.694, 0.0], [-1.905, 6.735, 1.905], [-5.715, 6.735, 1.905], [-1.905, 1.347, 1.905], [-3.81, 5.388, 1.905], [-7.62, 5.388, 1.905], [0.0, 5.388, 1.905], [-3.81, 4.041, 3.81], [-3.81, 9.429, 3.81], [0.0, 4.041, 3.81], [-1.905, 8.082, 3.81], [-5.715, 8.082, 3.81], [-1.905, 2.694, 3.81], [-1.914, 6.721, 5.684], [-5.729, 6.758, 5.727], [-1.912, 1.333, 5.709], [-3.838, 5.409, 5.693], [-7.616, 5.379, 5.751], [-0.008, 5.373, 5.741], [-3.831, 4.03, 7.551], [-0.023, 4.033, 7.651], [-3.823, 9.442, 7.67], [-1.932, 8.098, 7.554], [-1.928, 2.689, 7.606], [-5.726, 8.045, 7.708], [-3.946, 5.499, 9.361], [-0.033, 5.361, 9.571], [-7.526, 5.463, 9.569], [-1.955, 6.697, 9.424], [1.896, 6.662, 9.483], [-5.725, 6.851, 9.644], [-3.844, 3.919, 11.097], [-2.097, 8.202, 11.134], [-1.896, 2.654, 11.302], [-0.018, 4.023, 11.566], [-3.778, 9.7, 11.684], [1.868, 4.152, 13.295], [-1.756, 7.029, 13.13], [-3.826, 4.372, 13.281], [1.67, 6.664, 13.358], [-5.134, 6.963, 13.532], [-1.176, 4.808, 13.566], [-6.738, 5.243, 13.801], [-0.108, 2.454, 13.918], [-0.188, 7.013, 14.851], [-4.283, 8.8, 15.371], [-3.078, 6.387, 15.019], [-1.716, 9.22, 15.439], [2.566, 5.975, 15.591], [-2.541, 3.665, 15.653], [0.018, 4.549, 15.84], [-6.092, 7.06, 15.884], [-1.72, 6.191, 17.177], [-4.331, 5.348, 17.211], [-3.22, 10.274, 17.353], [-0.469, 2.451, 17.466], [0.852, 6.822, 17.455], [1.914, 3.88, 17.522], [-1.083, 8.496, 18.423], [2.698, 5.842, 19.196], [-3.689, 7.742, 18.192], [-2.418, 3.964, 18.589], [-0.036, 4.929, 19.042], [-6.092, 6.788, 18.945], [-4.287, 5.311, 20.106], [-0.543, 2.717, 20.392], [-2.958, 9.558, 20.147], [-1.95, 6.571, 20.089], [0.706, 7.265, 20.29], [2.006, 3.571, 20.34], [-1.05, 8.554, 21.713], [2.657, 5.737, 21.962], [-3.862, 7.57, 21.688], [-2.332, 4.187, 21.652], [0.037, 5.103, 21.868], [-6.337, 6.556, 21.664], [-4.315, 5.343, 23.116], [-0.514, 2.732, 23.187], [-3.042, 9.613, 23.214], [-1.94, 6.537, 23.2], [0.71, 7.319, 23.275], [2.041, 3.446, 23.279]]}}], "notes_on_the_results": {"notes": ["in cells 1, 2, 3 and 4 the two interfaces together are rich in the semiconductor's anions, as the search could choose among a face's endings and add atoms; a real contact with fewer to draw on could have another barrier", "the search could add or remove atoms at the chemical potentials given, as if from a reservoir, and the interface energy includes what that gained; had the two crystals been their only source, with pure elements left over, the same cells would give 1.81 J/m², or less if those elements reacted in turn", "the calculated gap is 0.2 to 0.4 eV narrower than the measured one"]}, "run_times": ["structure search with the learned potential PET-MAD, 6 runs (88 to 210 atoms): 532 to 1,158 s each on 16 vCPUs (AMD EPYC, Intel Xeon).", "r²SCAN relaxation in our DFT code, 4 runs (88 to 210 atoms): 117 to 1,508 s each on 16 vCPUs (AMD EPYC, Intel Xeon).", "r²SCAN single point in our DFT code (129 atoms): 661 s on 16 vCPUs (AMD EPYC).", "r²SCAN single point in our DFT code, 2 runs (88 to 138 atoms): 102 to 207 s each on 16 vCPUs (AMD EPYC, Intel Xeon).", "r²SCAN single point in our DFT code (210 atoms): 153 s on 60 vCPUs (AMD EPYC)."]}